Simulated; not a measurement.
{"formula": "BiSb3Se6", "space_group": "P2_1/m", "property": "point defect", "of": {"defect": "interstitial Se"}, "method": {"name": "HSE06 supercell at one k-point, with the atoms held where r²SCAN+rVV10 left them after a search in PBEsol, and corrected for its size", "program": "VASP 6.6.1, with our DFT code for the band gap and the permittivities, and pydefect 0.10.1 for the correction"}, "notes": ["Charges from +2 to −2 were calculated, in a supercell of 60 atoms whose images lie 11.9 Å apart. There, at one mean-value k-point, away from Γ, VASP relaxed 16 defect structures with PBEsol, and then, with r²SCAN+rVV10, the best at each charge that the defect held. A relaxation stops, often at its first step in the second functional, once it is predicted to gain under 4 meV more in the first or 8 meV in the second, and that gain is counted. One that runs out of steps may have up to 50 meV left. The size correction (after Kumagai and Oba) uses a static permittivity of 31 to 135 by axis.", "Only its likeliest places were calculated, so a lower one may have been missed. Only the nearest neighbours are listed, so longer bonds may be left out.", "The remaining notes are on the crystal's structure and ground state.", "The ground state's band edges weren't searched for again with spin–orbit coupling, so its gap with that may be too wide. The ground state's two gaps alone don't show whether spin–orbit coupling has inverted the bands.", "Without spin–orbit coupling, the gap in r²SCAN+rVV10 of a compound of Pb, Bi or Po can be far wider than the real one, as it is in PbTe and Bi₂Te₃.", "With spin–orbit coupling a gap in r²SCAN+rVV10 is usually too narrow, unless the bands are inverted, so it needn't be nearer the real one than the gap without."], "caution": "Some of these results are doubtful; see the notes after them.", "values": {"host_band_gap_eV": 0.83, "stable_charges": null, "transition_levels": [{"charges": "+2/0", "above_valence_band_eV": null, "below_conduction_band_eV": null}]}, "structure": {"cell": {"a": 11.912, "b": 4.034, "c": 12.282, "beta": 105.68}, "sites": [["Bi", "2e", 0.1757, 0.25, 0.4963], ["Sb", "2e", 0.3521, 0.25, 0.9323], ["Sb", "2e", 0.5865, 0.25, 0.6448], ["Sb", "2e", 0.9426, 0.25, 0.1678], ["Se", "2e", 0.1313, 0.25, 0.9836], ["Se", "2e", 0.2521, 0.25, 0.2946], ["Se", "2e", 0.5859, 0.25, 0.9066], ["Se", "2e", 0.6128, 0.25, 0.4397], ["Se", "2e", 0.7589, 0.25, 0.2428], ["Se", "2e", 0.975, 0.25, 0.6204]], "relaxed_in": "r²SCAN+rVV10", "starting_structure": "a calculated one from the Alexandria database"}, "ground_state": {"method": "r²SCAN+rVV10", "program": "our DFT code", "energy_above_hull_meV_per_atom": 23, "magnetic_order": "none"}, "notes_on_the_results": {"notes": ["VASP then ran HSE06 on four of the defect's structures and on the perfect cell, with the atoms held. Those are the states that were stable in r²SCAN or might become so, and the hybrid hasn't tested any other charge. The valence-band top is the perfect cell's highest level, moved by r²SCAN's step from its k-point to the true top, and the gap of 0.8 eV is HSE06's by our DFT code. These values leave out spin–orbit coupling, which narrows the ground state's gap by 0.24 eV.", "The study in r²SCAN has these doubts. At a charge of +2, but for the move of the valence-band top to HSE06's, holes are bound hardly more deeply than in the perfect crystal, if at all, and may lie on the host. So that charge isn't counted. Whether a charge more positive than 0 is stable isn't known, since that turns on an energy that this method can't give. The hybrid ran only on its structures, so a level beside a charge of +2 isn't settled here either.", "As the Fermi level rises through the gap, the defect's charge seems to go from +2 to 0. (+2/0) isn't settled, and came out 0.08 eV above the valence-band top and 0.75 eV below the conduction-band bottom. It takes more than one electron at once (negative U), and there the charge +1 lies 0.13 eV higher. No negative state was found to be stable in the gap (though the crossing (0/−2) lies only 0.21 eV inside the conduction band).", "Counting from the valence-band top, the study from r²SCAN+rVV10's energies, in the same gap, has (+2/0) at 0.07 eV. Not all of that study's levels are settled.", "At a charge of 0, it has 1 Se at 2.42 Å and 1 Sb at 2.72 Å, and one Se atom has moved 1.3 Å away from it. At a charge of +2, it has 1 Se at 2.30 Å and 1 Sb at 2.71 Å, and one Se atom has moved 0.9 Å away from it.", "At a charge of −2 at least one starting structure didn't settle, or rearranged the whole cell, and is left out. That near the valence-band top, and at so high a charge, (+2/0) may not lie in the gap at all, given the error of the correction for the cell's size."], "on_the_method": {"known_error": "This sort of defect wasn't checked systematically, but donors' levels deeper than 0.1 eV were 0.3 eV from measured ones on average, and anion vacancies' 0.5 eV."}}, "run_times": {"this_property": ["Our DFT code, r²SCAN single point, 2 runs (20 atoms): 9 s (18 k-points) and 41 s (72 k-points) on 4 vCPUs.", "Our DFT code, r²SCAN single point with band energies, 2 runs (20 atoms, 48 k-points): 61 s (bands at 26 k-points) and 90 s (bands at 101 k-points) on 4 vCPUs (Intel Xeon 6975P-C).", "Our DFT code, r²SCAN single point with band energies (20 atoms, 48 k-points, bands at 53 k-points): 3 s on one H100 GPU.", "Our DFT code, HSE06 single point with band energies (20 atoms, 36 k-points, bands at 7 k-points): 2.4 h on 32 vCPUs (Intel Xeon).", "Our DFT code, r²SCAN single point with band energies (20 atoms, 36 k-points, bands at 4 k-points): 65 s on 4 vCPUs (Intel Xeon).", "Our DFT code, r²SCAN DFPT Γ-point phonons, permittivity and Born charges with their ground state (20 atoms, 48 k-points, 144-point k-mesh for the density and further k-points of its own for the field's response): 6.9 min on 16 vCPUs (AMD EPYC).", "Our DFT code, r²SCAN DFPT Γ-point phonons with their ground state (20 atoms, 180 k-points): 5.4 min on 16 vCPUs (AMD EPYC).", "pydefect, finite-size charge corrections, 18 runs: 1 to 2 s each on 4 vCPUs, summing to 32 s.", "Its runs, timed or not, include those on the perfect crystal, and the semilocal search for the defect's structures."]}}